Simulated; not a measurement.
{"formula": "MgNiO3", "space_group": "R-3", "property": "infrared spectrum", "method": {"name": "r²SCAN+U (U = 2.4 eV on Ni), from the harmonic vibrations at Γ and the Born charges", "program": "dft", "known_error": "In our tests of r²SCAN on 200 measured infrared and Raman lines of 41 crystals, half of the frequencies were within 1.6% and nine in ten within 7%, soft ones worst, but no intensity was compared with a measurement."}, "notes": ["By symmetry, the optical modes are 5Ag + 5Eg, seen in Raman spectra alone; and 4Au + 4Eu, seen in infrared spectra alone.", "The lines are at their harmonic, transverse frequencies. Stability away from Γ wasn't calculated. Intensities are areas, averaged over directions and for a mole of the formula as it's written. A relative one has the largest as 100, and is null where symmetry forbids the line. Brackets give the direction of the field that is absorbed. Only the main shares of the kinetic energy are given. A line with no motion named may still stretch bonds.", "The remaining notes are on the crystal's structure and ground state.", "In a compound of low-spin Fe, Co or Ni without moments, the gap in r²SCAN+U can be too wide as well as too narrow."], "caution": "Some of these results are doubtful; see the notes after them.", "structure": {"cell": {"a": 4.879, "c": 13.52}, "sites": [["Mg", "6c", 0, 0, 0.1393], ["Ni", "6c", 0, 0, 0.3396], ["O", "18f", 0.0182, 0.3778, 0.923]], "relaxed_in": "r²SCAN+U (U = 2.4 eV on Ni)", "starting_structure": "a guess, made by putting other elements into another crystal's structure, and relaxing or resizing it with learned potentials"}, "values": {"infrared_active_lines": 8, "strongest_line_cm-1": 640, "its_intensity_km_per_mol": 815, "total_intensity_km_per_mol": 2591, "highest_polar_longitudinal_frequency_cm-1": 709, "lines": [{"frequency_cm-1": 281, "symmetry": "Ag", "relative_intensity": null, "raman_active": true, "kinetic_energy": "Mg 77%"}, {"frequency_cm-1": 311, "symmetry": "Au (∥ c)", "relative_intensity": 34, "raman_active": false, "kinetic_energy": "Mg 57%, O 41%", "motion": "stretches Mg–O"}, {"frequency_cm-1": 313, "symmetry": "Eg", "relative_intensity": null, "raman_active": true, "kinetic_energy": "O 77%, Mg 23%"}, {"frequency_cm-1": 316, "symmetry": "Eu (⊥ c)", "relative_intensity": 25, "raman_active": false, "kinetic_energy": "Mg 73%, Ni 19%", "motion": "stretches Mg–O"}, {"frequency_cm-1": 345, "symmetry": "Ag", "relative_intensity": null, "raman_active": true, "kinetic_energy": "Ni 72%, Mg 16%"}, {"frequency_cm-1": 364, "symmetry": "Eg", "relative_intensity": null, "raman_active": true, "kinetic_energy": "Mg 45%, Ni 34%, O 21%"}, {"frequency_cm-1": 410, "symmetry": "Eu (⊥ c)", "relative_intensity": 9, "raman_active": false, "kinetic_energy": "O 95%"}, {"frequency_cm-1": 416, "symmetry": "Au (∥ c)", "relative_intensity": 15, "raman_active": false, "kinetic_energy": "O 61%, Mg 25%", "motion": "stretches Mg–O"}, {"frequency_cm-1": 430, "symmetry": "Eg", "relative_intensity": null, "raman_active": true, "kinetic_energy": "Ni 53%, Mg 28%, O 19%"}, {"frequency_cm-1": 453, "symmetry": "Ag", "relative_intensity": null, "raman_active": true, "kinetic_energy": "O 92%", "motion": "stretches Mg–O"}, {"frequency_cm-1": 541, "symmetry": "Eg", "relative_intensity": null, "raman_active": true, "kinetic_energy": "O 91%", "motion": "stretches Ni–O"}, {"frequency_cm-1": 574, "symmetry": "Eu (⊥ c)", "relative_intensity": 99, "raman_active": false, "kinetic_energy": "O 76%, Ni 23%", "motion": "stretches Ni–O"}, {"frequency_cm-1": 579, "symmetry": "Ag", "relative_intensity": null, "raman_active": true, "kinetic_energy": "O 89%", "motion": "stretches Ni–O"}, {"frequency_cm-1": 603, "symmetry": "Au (∥ c)", "relative_intensity": 0, "raman_active": false, "kinetic_energy": "O 100%", "motion": "stretches Ni–O"}, {"frequency_cm-1": 640, "symmetry": "Eu (⊥ c)", "relative_intensity": 100, "raman_active": false, "kinetic_energy": "O 85%", "motion": "stretches Mg–O and Ni–O"}, {"frequency_cm-1": 652, "symmetry": "Au (∥ c)", "relative_intensity": 35, "raman_active": false, "kinetic_energy": "O 62%, Ni 38%", "motion": "stretches Ni–O"}, {"frequency_cm-1": 663, "symmetry": "Eg", "relative_intensity": null, "raman_active": true, "kinetic_energy": "O 92%", "motion": "stretches Ni–O and Mg–O"}, {"frequency_cm-1": 692, "symmetry": "Ag", "relative_intensity": null, "raman_active": true, "kinetic_energy": "O 98%", "motion": "stretches Ni–O and Mg–O"}]}, "ground_state": {"method": "r²SCAN+U", "program": "dft", "energy_above_hull_meV_per_atom": 78, "magnetic_order": "none"}, "notes_on_the_results": {"notes": ["The second strongest line, at 574 cm⁻¹, is 99% as strong as the strongest, so a small error could make them change places.", "The Born charges, as means over directions and each element's atoms, are 2.41 for Mg, 2.29 for Ni and −1.57 for O."]}, "run_times": {"this_property": ["r²SCAN+U DFPT Γ-point phonons, permittivity and Born charges with their ground state (10 atoms, 196 k-points, 256-point k-mesh for the field's response in a reduced basis): 4.2 min on 16 vCPUs (AMD EPYC)."]}}